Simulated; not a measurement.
{"material": "amorphous SiO₂/largely crystalline HfO₂ with an oxide layer of 50% Pr and 50% Ti, at 3.6×10¹⁴ cations/cm²", "family": "thinner and thicker dipole layers between amorphous silica and largely crystalline hafnia", "design": {"dopant": "Pr", "codopant": "Ti", "share": 50, "cations": 4}, "added_cations_1e14_per_cm2": {"Pr": 1.81, "Ti": 1.81}, "method": "Learned potentials made this structure. NEP89 quenched the two films, and PET-MAD relaxed them, and then, with every mass set to 25 u, melted the middle of the stack at 5000 K, held it at 3200 K for 4.5 ps, cooled it to 1400 K in 9 ps and then to 100 K, and relaxed it. r²SCAN in our DFT code at 500 eV (PAW, Γ point, dipole correction) then relaxed it for up to 12 steps, towards 0.12 eV/Å. Atoms tagged 0 stayed where the potentials put them, and those tagged 2 moved as one body. The undoped stacks' and crystalline oxides' values were calculated beforehand in our DFT code, with the same PAW files. A threshold shift is the vacuum step of a blank, which is the same stack with a layer of HfO₂, less this stack's. The learned potential is poor for open 4f shells, so it melted La in place of Pr, and only the DFT relaxation tells the two apart. There Pr is trivalent, with its 4f electrons held in the core, so their levels are left out of the gap. The blank's layer has as many cations as this one. What HSE06 adds to the blank is taken from a blank with eight. No cell was tested for whether bonds still join the silica to the hafnia.", "check_against_measurements": "At this dose the method failed its check. With La, Al and Y, mean shifts from the blank were 0.165 V off, where predicting no shift gives 0.166, though the three came out in the measured order. From the stack with no layer, which wasn't the check's zero, they were 0.05 V off. The measured values were interpolated or scaled from other doses, and the other elements and quantities are unchecked at this one. No measured shift was compared for Pr. Measured with Ti alone, in other stacks: about +0.25 V for 1 nm of its oxide (Maeng et al., Applied Physics Letters 96, 082905, 2010).", "limits": "There is no silicon channel, gate metal or fixed charge, and the layer was put at the interface by hand. The potentials have no explicit long-range electrostatics. PET-MAD's energies favour large dipoles more than r²SCAN's do, so it probably exaggerates differences between layers. The slab's free faces can set its gap. The melt's height is fixed by an assumed volume for each oxide, which the added thickness mostly repeats.", "note": "This is one small glass. Its step scatters from glass to glass by 0.6 to 1.2 V, depending on the layer, so only the mean of many is a prediction. A state's shares are as our DFT code divides it among the atoms, and another division would give other shares.", "caution": "Some of these results are doubtful; see the notes after them.", "zero_of_the_shifts": "The blank only adds HfO₂ to HfO₂, which should shift nothing, yet its vacuum step lies 0.21 ± 0.05 V from that of the stack with no layer, for an unknown cause. So the zero of these shifts is unsure by about that much, and those from the blank were mostly more negative than the measured ones.", "threshold_shift_of_all_cells_V": {"mean": -0.266, "standard_error": 0.067, "cells": 128, "mean_from_the_stack_with_no_layer": -0.053}, "r2SCAN": {"vacuum_step_hafnia_less_silica_eV": -0.558, "slab_gap_eV": 3.388, "highest_filled_state_shares": {"O": 0.95, "Si": 0.0, "Hf": 0.05, "Pr": 0.0, "Ti": 0.0}, "lowest_empty_state_shares": {"O": 0.21, "Si": 0.0, "Hf": 0.1, "Pr": 0.02, "Ti": 0.67}, "threshold_shift_V": -0.771, "largest_force_left_eV_per_angstrom": 0.116, "dopants": {"Pr": {"effective_coordination_number": 5.45, "oxygen_bond_angstrom": 2.455, "share_of_its_oxygens_on_Si": 0.18, "share_of_its_oxygens_on_Hf": 0.91}, "Ti": {"effective_coordination_number": 4.02, "oxygen_bond_angstrom": 1.855, "share_of_its_oxygens_on_Si": 0.0, "share_of_its_oxygens_on_Hf": 1.0}}, "Si_O_Si_bridges": 48, "oxygens_on_one_Si": 1, "O_O_bonds": 0}, "structure_from_the_learned_potentials": {"cell_angstrom": [10.5, 10.5, 28.0], "elements": "O Si O O Si O O O Si O O O Si Si O O Si O O Si Si Si O O O O O O O Si Si O O Si O Si Si O Si O O O O O O O Si O O Si O Si O Si O Si O O O Si O O O Si O O Si Si O O O O O O Hf O O Hf O Hf O Hf O O Hf O O O O O O Hf O O Hf Hf O O Hf O Hf O O O O O O Hf Hf Hf O Hf O Hf Hf O Hf O O O O Hf O O O Hf Hf O O Hf O O O Hf O O Hf O O O Hf O O O O O Pr O O O O Ti Ti Pr O", "tags": "11101001111001111000000001101101110011010000100011111010011010010000101122212222121121212211212111112211211111222112112211221221122212111222122111111111111", "positions_angstrom": [[0.38, 8.442, 12.414], [9.686, 9.476, 12.073], [5.979, 6.188, 9.175], [5.727, 4.44, 7.392], [4.119, 8.16, 11.774], [9.86, 3.636, 5.992], [4.069, 10.345, 7.73], [7.528, 7.873, 10.502], [0.705, 1.544, 11.927], [6.854, 3.891, 9.778], [2.915, 7.252, 12.483], [3.89, 1.062, 5.388], [5.192, 7.603, 6.176], [6.161, 1.177, 10.918], [0.944, 4.644, 10.003], [3.238, 5.722, 9.169], [1.635, 5.97, 9.318], [2.062, 2.992, 5.74], [9.553, 6.292, 6.15], [6.739, 4.906, 8.549], [4.602, 10.347, 6.185], [10.162, 10.208, 6.618], [0.714, 2.523, 7.928], [4.682, 3.587, 5.304], [3.867, 2.398, 7.646], [8.244, 8.998, 12.755], [2.223, 1.237, 12.395], [0.279, 1.008, 5.82], [8.948, 2.356, 9.236], [8.498, 8.65, 9.437], [3.622, 2.554, 6.027], [1.387, 7.182, 10.386], [4.862, 1.613, 11.858], [6.948, 8.706, 11.772], [6.201, 0.14, 6.353], [4.479, 6.776, 9.02], [1.282, 7.159, 12.033], [0.606, 1.396, 10.328], [4.22, 1.172, 8.672], [3.238, 0.964, 9.95], [7.399, 4.626, 5.416], [4.439, 8.884, 5.478], [8.222, 4.952, 7.863], [5.248, 6.187, 5.381], [3.644, 9.682, 11.912], [1.017, 6.368, 7.857], [5.783, 4.693, 5.799], [9.318, 7.638, 8.485], [0.56, 5.72, 12.335], [0.155, 4.44, 11.427], [5.632, 7.978, 12.444], [3.484, 0.737, 11.545], [10.165, 0.46, 12.562], [8.778, 4.847, 6.316], [6.427, 10.128, 11.226], [7.301, 9.563, 6.855], [8.658, 9.953, 6.077], [0.511, 3.108, 12.291], [1.065, 6.955, 14.594], [10.303, 7.266, 7.241], [5.694, 1.34, 9.365], [10.142, 0.188, 8.172], [4.367, 7.405, 7.546], [8.138, 3.151, 10.387], [7.586, 9.566, 8.458], [0.325, 8.695, 6.587], [10.347, 1.604, 8.939], [0.586, 2.57, 6.312], [9.067, 4.249, 11.13], [6.732, 8.081, 6.453], [9.431, 9.519, 10.462], [4.288, 7.856, 10.204], [8.783, 9.452, 20.682], [5.284, 6.729, 20.881], [1.785, 8.203, 22.267], [6.986, 5.307, 19.002], [3.526, 1.808, 22.691], [0.031, 0.367, 21.161], [5.277, 4.2, 20.684], [0.031, 5.616, 21.168], [5.467, 10.177, 16.906], [5.286, 8.203, 22.271], [3.607, 0.232, 19.082], [1.005, 4.564, 15.979], [7.032, 0.365, 21.168], [5.513, 2.736, 18.358], [7.03, 1.805, 22.696], [9.182, 7.816, 16.65], [0.034, 9.498, 22.634], [1.782, 6.729, 20.879], [10.464, 5.221, 19.024], [9.604, 1.53, 16.599], [1.78, 1.479, 20.875], [6.995, 8.179, 18.162], [8.778, 2.952, 22.272], [1.985, 0.806, 18.085], [2.145, 9.492, 17.008], [4.594, 0.617, 14.257], [7.484, 4.148, 15.166], [8.872, 4.881, 16.758], [1.778, 2.951, 22.268], [7.037, 9.499, 22.644], [4.411, 8.102, 15.376], [3.554, 5.381, 19.12], [3.533, 7.059, 22.691], [3.514, 3.372, 14.357], [3.436, 4.347, 16.908], [6.592, 1.388, 17.489], [8.942, 9.159, 18.291], [3.898, 10.035, 15.713], [0.03, 1.804, 22.692], [3.532, 5.616, 21.166], [8.783, 6.73, 20.88], [2.222, 2.938, 15.85], [1.826, 4.748, 18.319], [8.781, 1.482, 20.879], [10.112, 6.242, 15.738], [8.35, 0.013, 16.74], [3.536, 9.501, 22.642], [0.035, 7.057, 22.695], [8.341, 2.478, 17.966], [8.674, 4.35, 18.606], [5.289, 9.45, 20.686], [5.282, 1.478, 20.882], [6.073, 5.306, 16.358], [8.785, 8.203, 22.269], [7.031, 5.614, 21.169], [10.43, 0.421, 18.478], [0.888, 1.396, 15.805], [3.531, 0.365, 21.165], [7.021, 4.247, 22.645], [1.788, 9.45, 20.681], [1.52, 2.792, 17.995], [5.278, 2.953, 22.27], [6.933, 0.155, 19.068], [8.382, 5.976, 14.613], [5.305, 9.163, 18.711], [8.772, 4.202, 20.687], [7.036, 7.055, 22.696], [1.778, 4.2, 20.685], [5.179, 4.608, 18.16], [0.024, 4.247, 22.642], [3.527, 4.25, 22.642], [6.099, 2.444, 15.746], [7.474, 2.009, 11.336], [0.154, 8.291, 18.828], [6.902, 7.514, 15.883], [3.742, 7.993, 18.623], [3.309, 1.342, 16.601], [6.303, 3.696, 13.58], [8.783, 2.654, 15.213], [1.896, 8.143, 18.289], [5.098, 2.466, 14.178], [3.026, 6.188, 15.173], [1.692, 6.625, 17.312]]}, "structure_after_r2SCAN": {"cell_angstrom": [10.5, 10.5, 28.0], "elements": "O Si O O Si O O O Si O O O Si Si O O Si O O Si Si Si O O O O O O O Si Si O O Si O Si Si O Si O O O O O O O Si O O Si O Si O Si O Si O O O Si O O O Si O O Si Si O O O O O O Hf O O Hf O Hf O Hf O O Hf O O O O O O Hf O O Hf Hf O O Hf O Hf O O O O O O Hf Hf Hf O Hf O Hf Hf O Hf O O O O Hf O O O Hf Hf O O Hf O O O Hf O O Hf O O O Hf O O O O O Pr O O O O Ti Ti Pr O", "tags": "11101001111001111000000001101101110011010000100011111010011010010000101122212222121121212211212111112211211111222112112211221221122212111222122111111111111", "positions_angstrom": [[0.373, 8.546, 12.328], [9.677, 9.547, 12.047], [5.98, 6.183, 9.173], [5.727, 4.44, 7.392], [4.167, 8.177, 11.725], [9.86, 3.636, 5.992], [4.069, 10.345, 7.73], [7.569, 7.86, 10.493], [0.713, 1.572, 11.926], [6.842, 3.868, 9.757], [3.057, 7.22, 12.441], [3.89, 1.062, 5.388], [5.192, 7.603, 6.176], [6.175, 1.16, 10.832], [0.927, 4.653, 9.983], [3.228, 5.756, 9.194], [1.618, 6.028, 9.387], [2.062, 2.992, 5.74], [9.553, 6.292, 6.15], [6.739, 4.906, 8.549], [4.602, 10.347, 6.185], [10.162, 10.208, 6.618], [0.714, 2.523, 7.928], [4.682, 3.587, 5.304], [3.867, 2.398, 7.646], [8.223, 9.067, 12.746], [2.237, 1.234, 12.375], [0.279, 1.008, 5.82], [8.932, 2.338, 9.189], [8.514, 8.664, 9.43], [3.622, 2.554, 6.027], [1.41, 7.151, 10.537], [4.872, 1.688, 11.713], [6.97, 8.72, 11.724], [6.201, 0.14, 6.353], [4.479, 6.776, 9.02], [1.266, 7.158, 12.298], [0.606, 1.412, 10.326], [4.22, 1.172, 8.672], [3.232, 0.946, 9.931], [7.399, 4.626, 5.416], [4.439, 8.884, 5.478], [8.222, 4.952, 7.863], [5.248, 6.187, 5.381], [3.699, 9.704, 11.924], [1.017, 6.368, 7.857], [5.783, 4.693, 5.799], [9.318, 7.638, 8.485], [0.404, 5.719, 12.321], [0.136, 4.447, 11.395], [5.682, 7.982, 12.414], [3.504, 0.749, 11.523], [10.131, 0.532, 12.557], [8.778, 4.847, 6.316], [6.396, 10.112, 11.155], [7.301, 9.563, 6.855], [8.658, 9.953, 6.077], [0.56, 3.136, 12.273], [1.259, 7.101, 14.051], [10.303, 7.266, 7.241], [5.72, 1.328, 9.285], [10.142, 0.188, 8.172], [4.367, 7.405, 7.546], [8.129, 3.124, 10.353], [7.586, 9.566, 8.458], [0.325, 8.695, 6.587], [10.347, 1.604, 8.939], [0.586, 2.57, 6.312], [9.056, 4.194, 11.107], [6.732, 8.081, 6.453], [9.375, 9.605, 10.444], [4.353, 7.924, 10.152], [8.97, 9.715, 20.268], [5.471, 6.992, 20.468], [1.972, 8.466, 21.853], [7.177, 5.553, 18.58], [3.713, 2.07, 22.277], [0.218, 0.63, 20.747], [5.464, 4.463, 20.271], [0.218, 5.879, 20.754], [5.617, 10.462, 16.554], [5.473, 8.466, 21.858], [3.802, 0.489, 18.683], [1.2, 4.84, 15.624], [7.219, 0.628, 20.754], [5.704, 2.986, 17.968], [7.217, 2.068, 22.282], [9.405, 8.049, 16.216], [0.221, 9.761, 22.22], [1.969, 6.992, 20.466], [10.646, 5.5, 18.598], [9.763, 1.786, 16.166], [1.968, 1.742, 20.461], [7.194, 8.428, 17.737], [8.965, 3.215, 21.858], [2.149, 1.075, 17.776], [2.252, 9.776, 16.655], [4.793, 0.842, 14.007], [7.608, 4.397, 14.754], [9.055, 5.115, 16.336], [1.965, 3.214, 21.855], [7.224, 9.762, 22.231], [4.584, 8.326, 15.14], [3.728, 5.637, 18.704], [3.721, 7.322, 22.277], [3.68, 3.643, 13.98], [3.625, 4.553, 16.525], [6.776, 1.643, 17.1], [9.126, 9.422, 17.892], [4.029, 10.266, 15.405], [0.218, 2.067, 22.278], [3.719, 5.879, 20.752], [8.97, 6.992, 20.466], [2.359, 3.162, 15.444], [1.993, 5.002, 17.904], [8.968, 1.745, 20.465], [10.252, 6.452, 15.323], [8.525, 0.256, 16.322], [3.723, 9.764, 22.229], [0.222, 7.32, 22.282], [8.529, 2.739, 17.562], [8.864, 4.606, 18.2], [5.476, 9.713, 20.272], [5.469, 1.741, 20.468], [6.204, 5.598, 15.944], [8.972, 8.466, 21.855], [7.218, 5.877, 20.756], [10.59, 0.664, 18.104], [1.01, 1.682, 15.301], [3.718, 0.628, 20.751], [7.209, 4.51, 22.232], [1.975, 9.713, 20.268], [1.633, 3.043, 17.58], [5.465, 3.216, 21.857], [7.136, 0.396, 18.658], [8.522, 6.233, 14.222], [5.499, 9.393, 18.315], [8.96, 4.465, 20.274], [7.223, 7.318, 22.283], [1.966, 4.463, 20.272], [5.358, 4.852, 17.791], [0.211, 4.51, 22.228], [3.714, 4.513, 22.229], [6.248, 2.743, 15.379], [7.488, 1.958, 11.287], [0.322, 8.524, 18.441], [7.096, 7.779, 15.467], [3.91, 8.263, 18.241], [3.407, 1.589, 16.25], [6.442, 3.925, 13.178], [8.898, 2.898, 14.807], [2.061, 8.399, 17.896], [5.245, 2.7, 13.817], [3.337, 6.364, 14.905], [1.905, 6.9, 16.859]]}, "notes_on_the_results": {"known_limit": "Where our DFT code holds a lanthanide's 4f shell in the core, it uses pslibrary's PAW files with an added f projector. That projector was set by agreement with VASP, so a repeat in VASP isn't wholly independent. "}, "run_times": ["melt and quench of 2 cells with the learned potential PET-MAD, 64 runs (155 atoms): 2,982 to 7,378 s each on 4 vCPUs (AMD EPYC, Intel Xeon).", "r²SCAN relaxation in our DFT code, 128 runs (155 atoms): 131 to 1,157 s each on 16 vCPUs (AMD EPYC, Intel Xeon).", "HSE06 single point in our DFT code, 4 runs (155 atoms): 582 to 663 s each on 16 vCPUs (AMD EPYC)."]}